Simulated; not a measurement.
{"formula": "DyPdAl", "space_group": "Pnma", "property": "Bader charges", "method": {"name": "r²SCAN, with Bader's analysis of the density", "program": "our DFT code", "known_error": "In our tests on ten compounds of lanthanides with 4f in the core, our DFT code's charge on the lanthanide was 0.03 to 0.08 e higher than VASP's, and no other element's differed by more."}, "notes": ["A Bader charge is not an oxidation state: in a salt it's usually smaller, and in an alloy it also counts how the atoms share the space.", "Our own script averages the atoms' charges, and gives any maximum of the density on a bond between two like atoms of a non-metal or metalloid to those atoms.", "Electrons between the atoms, as in an electride, count as an atom's unless the density has a maximum there.", "The remaining notes are on the crystal's structure and ground state.", "Dy is calculated as trivalent, with its 4f electrons held in the core, so their moment and levels are left out. Its PAW file is pslibrary's, regenerated with an added f projector that was set by agreement with VASP."], "caution": "The crystal's structure or ground state is in some doubt; see the notes after the results.", "structure": {"cell": {"a": 6.872, "b": 4.429, "c": 7.732}, "sites": [["Dy", "4c", 0.0349, 0.25, 0.1793], ["Pd", "4c", 0.271, 0.25, 0.881], ["Al", "4c", 0.1416, 0.25, 0.5619]], "relaxed_in": "r²SCAN", "starting_structure": "a calculated one from the Materials Project"}, "values": {"mean_charges_e": {"Dy": 1.51, "Pd": -2.46, "Al": 0.95}, "mean_basin_volumes_Å3": {"Dy": 17.1, "Pd": 29.2, "Al": 12.6}}, "ground_state": {"method": "r²SCAN", "program": "our DFT code", "energy_above_hull_meV_per_atom": 0, "magnetic_order_without_4f_moments": "none"}, "notes_on_the_results": {"notes": ["The remaining notes are on the crystal's structure and ground state.", "Learned potentials relaxed some other structures of this formula and put them higher, and DFT didn't calculate them, so one may still be lower."]}, "run_times": {"this_property": ["Our DFT code, r²SCAN single point with Bader charges (12 atoms, 400 k-points): 18 s on 16 vCPUs (AMD EPYC)."]}}